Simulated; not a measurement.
{"material": "amorphous SiO₂/largely crystalline HfO₂ with an oxide layer of 50% Ho and 50% W", "family": "dipole layers between amorphous silica and largely crystalline hafnia", "design": {"dopant": "W", "codopant": "Ho", "share": 50}, "added_cations_1e14_per_cm2": {"Ho": 3.63, "W": 3.63}, "method": "Learned potentials made this structure. NEP89 quenched the two films, and PET-MAD relaxed them, and then, with every mass set to 25 u, melted the middle of the stack at 5000 K, held it at 3200 K for 4.5 ps, cooled it to 1400 K in 9 ps and then to 100 K, and relaxed it. r²SCAN in our DFT code at 500 eV (PAW, Γ point, dipole correction) then relaxed it for up to 12 steps, towards 0.12 eV/Å. Atoms tagged 0 stayed where the potentials put them, and those tagged 2 moved as one body. The undoped stacks' and crystalline oxides' values were calculated beforehand in our DFT code, with the same PAW files. A threshold shift is the vacuum step of a blank, which is the same stack with a layer of HfO₂, less this stack's. The learned potential is poor for open 4f shells, so it melted Y in place of Ho, and only the DFT relaxation tells the two apart. There Ho is trivalent, with its 4f electrons held in the core, so their levels are left out of the gap.", "check_against_measurements": "This method missed its check: for six elements, differences between mean shifts were 0.32 V off, where 0.25 was allowed and predicting no change gives 0.44. That supports a large change's direction, and not its size. The other quantities are unchecked. No measured shift was compared for Ho. No measured shift was compared for W.", "limits": "There is no silicon channel, gate metal or fixed charge, and the layer was put at the interface by hand. The potentials have no explicit long-range electrostatics. PET-MAD's energies favour large dipoles more than r²SCAN's do, so it probably exaggerates differences between layers. The slab's free faces can set its gap. The melt's height is fixed by an assumed volume for each oxide, which the added thickness mostly repeats.", "note": "This is one small glass. Its step scatters from glass to glass by 0.6 to 1.2 V, depending on the layer, so only the mean of many is a prediction. A state's shares are as our DFT code divides it among the atoms, and another division would give other shares.", "caution": "Some of these results are doubtful; see the notes after them.", "zero_of_the_shifts": "The blank only adds HfO₂ to HfO₂, which should shift nothing, yet its vacuum step lies 0.26 ± 0.05 V from that of the stack with no layer, for an unknown cause. So the zero of these shifts is unsure by about that much, and those from the blank were mostly more negative than the measured ones. This layer's mean shift is negative from the blank and positive from the stack with no layer, so the calculation doesn't show which way it moves a threshold.", "threshold_shift_of_all_cells_V": {"mean": -0.226, "standard_error": 0.082, "cells": 126, "mean_from_the_stack_with_no_layer": 0.037}, "r2SCAN": {"vacuum_step_hafnia_less_silica_eV": -0.556, "slab_gap_eV": 3.146, "highest_filled_state_shares": {"O": 0.95, "Si": 0.0, "Hf": 0.04, "W": 0.01, "Ho": 0.0}, "lowest_empty_state_shares": {"O": 0.4, "Si": 0.0, "Hf": 0.04, "W": 0.54, "Ho": 0.01}, "threshold_shift_V": -1.062, "largest_force_left_eV_per_angstrom": 0.105, "dopants": {"Ho": {"effective_coordination_number": 6.06, "oxygen_bond_angstrom": 2.287, "share_of_its_oxygens_on_Si": 0.37, "share_of_its_oxygens_on_Hf": 0.52}, "W": {"effective_coordination_number": 4.59, "oxygen_bond_angstrom": 1.844, "share_of_its_oxygens_on_Si": 0.11, "share_of_its_oxygens_on_Hf": 0.53}}, "Si_O_Si_bridges": 43, "oxygens_on_one_Si": 10, "O_O_bonds": 0}, "structure_from_the_learned_potentials": {"cell_angstrom": [10.5, 10.5, 30.0], "elements": "O O O O O O Si Si O Si Si O Si Si O O O Si O O O O O Si O Si O O O O O O Si O O Si Si Si O Si O O O O Si O O O Si O O Si Si Si O Si O O O Si O Si O O O Si O O O Si O O O Hf O Hf O O Hf O O O O O Hf Hf O O O O O O Hf O Hf O O O O Hf O O O O O O Hf Hf Hf Hf O O Hf O O O Hf Hf O O O Hf O O O Hf Hf Hf O Hf O O O Hf Hf O O Hf O O O O O Hf O W O Ho O O W O O W Ho O O O O O O W O O Ho Ho O O O O", "tags": "01001011010111000000111110000110010111011001010100001110001000111111111121122112221212221211211211112221111212112222212221212222212112111211211111111111111111111111111111", "positions_angstrom": [[6.141, 8.973, 7.417], [7.999, 1.798, 13.212], [9.391, 1.949, 9.177], [10.166, 5.298, 6.371], [0.753, 7.754, 10.062], [6.963, 2.756, 8.53], [8.321, 3.188, 9.298], [9.885, 7.879, 14.216], [1.742, 6.793, 5.599], [4.755, 8.684, 10.492], [8.683, 5.002, 6.977], [8.998, 0.606, 11.229], [8.855, 2.106, 11.906], [4.598, 10.002, 13.322], [5.403, 3.307, 6.572], [3.148, 7.397, 7.776], [1.824, 9.548, 8.1], [3.17, 6.574, 6.371], [3.683, 3.306, 8.55], [4.172, 9.455, 9.166], [6.386, 8.54, 10.698], [5.516, 0.837, 13.354], [8.737, 7.329, 10.784], [3.484, 3.269, 10.2], [4.287, 7.126, 10.319], [0.199, 6.823, 6.122], [8.494, 9.266, 6.693], [4.538, 7.1, 5.643], [6.724, 8.22, 5.122], [4.16, 2.1, 11.032], [1.59, 4.382, 13.115], [7.877, 6.436, 6.756], [0.592, 8.653, 8.687], [1.919, 3.601, 10.574], [10.077, 9.801, 9.171], [9.05, 0.417, 9.622], [10.295, 7.069, 11.2], [6.794, 7.771, 14.284], [7.638, 0.006, 8.931], [7.21, 7.242, 11.258], [1.667, 10.14, 19.226], [3.407, 5.007, 6.623], [8.854, 4.558, 8.551], [0.117, 5.475, 11.261], [5.357, 8.448, 6.06], [10.285, 10.141, 17.102], [4.016, 9.436, 6.402], [2.395, 9.585, 16.582], [8.147, 7.855, 5.911], [7.968, 3.675, 6.292], [6.979, 1.038, 6.584], [7.304, 10.127, 7.405], [0.82, 9.054, 16.472], [5.113, 5.767, 10.009], [5.751, 9.046, 14.13], [4.506, 4.257, 7.538], [0.11, 7.644, 7.523], [5.345, 5.358, 8.452], [6.95, 7.022, 12.86], [3.329, 9.028, 7.851], [9.567, 7.525, 5.143], [6.842, 2.643, 6.92], [7.926, 3.119, 10.913], [6.86, 3.814, 14.37], [4.241, 9.369, 11.872], [2.873, 0.378, 15.597], [4.396, 4.553, 10.805], [8.188, 2.954, 19.846], [6.605, 5.892, 10.608], [0.854, 4.086, 11.711], [10.358, 7.778, 12.664], [9.927, 6.543, 15.021], [10.309, 3.585, 24.876], [0.163, 1.796, 17.158], [4.721, 5.441, 18.779], [10.307, 10.276, 23.351], [5.058, 9.157, 23.064], [3.033, 7.79, 20.006], [3.414, 9.266, 18.678], [5.057, 6.435, 22.864], [5.058, 3.906, 23.054], [6.806, 3.586, 24.874], [4.431, 0.562, 18.854], [8.557, 9.161, 23.058], [4.867, 1.255, 20.782], [6.808, 5.024, 23.344], [10.31, 6.392, 24.816], [10.305, 1.142, 24.828], [6.743, 5.263, 21.09], [1.557, 9.156, 23.059], [7.185, 7.845, 20.66], [5.467, 2.862, 19.569], [1.557, 7.683, 24.448], [1.454, 5.2, 19.207], [3.15, 3.914, 19.411], [8.558, 3.911, 23.062], [6.689, 1.691, 16.254], [8.881, 7.848, 18.677], [1.511, 2.608, 19.156], [5.079, 2.043, 17.541], [5.065, 1.185, 22.867], [8.558, 6.438, 22.862], [3.305, 8.832, 24.878], [4.097, 7.72, 17.262], [10.275, 10.368, 21.162], [10.381, 2.446, 21.224], [6.901, 4.4, 19.297], [1.558, 2.437, 24.453], [8.809, 6.717, 20.667], [5.057, 7.685, 24.451], [8.511, 4.89, 16.271], [3.573, 3.21, 17.618], [10.31, 5.022, 23.345], [3.308, 6.389, 24.82], [1.562, 6.433, 22.862], [10.306, 8.833, 24.875], [3.308, 10.27, 23.35], [10.208, 9.454, 19.16], [6.807, 6.392, 24.819], [6.808, 8.834, 24.877], [8.559, 1.19, 22.867], [1.523, 1.219, 20.691], [1.56, 3.904, 23.058], [3.318, 10.478, 21.234], [3.309, 3.583, 24.875], [3.309, 5.022, 23.345], [8.557, 7.688, 24.446], [5.059, 2.438, 24.449], [3.31, 1.141, 24.819], [8.652, 1.193, 20.731], [1.554, 1.183, 22.87], [9.97, 1.159, 18.994], [0.046, 7.812, 20.523], [6.808, 10.276, 23.352], [10.243, 3.771, 19.721], [8.805, 5.31, 19.214], [3.229, 2.522, 20.916], [8.558, 2.438, 24.453], [6.747, 0.546, 21.231], [10.358, 5.268, 21.251], [6.812, 1.143, 24.827], [5.38, 8.775, 19.298], [6.96, 9.314, 17.049], [1.635, 6.518, 20.738], [4.284, 5.205, 16.039], [7.662, 3.415, 15.874], [0.406, 8.948, 14.913], [7.323, 0.347, 14.729], [9.101, 2.157, 15.812], [0.766, 7.853, 17.54], [2.831, 4.859, 14.437], [6.691, 6.702, 18.185], [8.137, 10.088, 19.372], [5.152, 6.337, 17.053], [5.546, 2.877, 12.562], [3.305, 5.319, 21.163], [3.204, 10.234, 14.121], [1.642, 1.398, 15.814], [4.273, 0.815, 16.186], [8.288, 8.569, 14.395], [3.264, 6.436, 13.916], [7.157, 8.655, 18.666], [10.264, 2.903, 11.999], [1.697, 4.877, 15.839], [10.482, 5.755, 16.949], [5.108, 6.898, 20.668], [4.04, 3.578, 13.946], [6.281, 6.904, 15.536], [10.24, 3.648, 17.678], [6.426, 3.867, 17.303]]}, "structure_after_r2SCAN": {"cell_angstrom": [10.5, 10.5, 30.0], "elements": "O O O O O O Si Si O Si Si O Si Si O O O Si O O O O O Si O Si O O O O O O Si O O Si Si Si O Si O O O O Si O O O Si O O Si Si Si O Si O O O Si O Si O O O Si O O O Si O O O Hf O Hf O O Hf O O O O O Hf Hf O O O O O O Hf O Hf O O O O Hf O O O O O O Hf Hf Hf Hf O O Hf O O O Hf Hf O O O Hf O O O Hf Hf Hf O Hf O O O Hf Hf O O Hf O O O O O Hf O W O Ho O O W O O W Ho O O O O O O W O O Ho Ho O O O O", "tags": "01001011010111000000111110000110010111011001010100001110001000111111111121122112221212221211211211112221111212112222212221212222212112111211211111111111111111111111111111", "positions_angstrom": [[6.141, 8.973, 7.417], [8.243, 1.939, 13.3], [9.391, 1.949, 9.177], [10.166, 5.298, 6.371], [0.906, 7.73, 9.983], [6.963, 2.756, 8.53], [8.328, 3.185, 9.297], [10.143, 8.411, 13.955], [1.742, 6.793, 5.599], [4.901, 8.656, 10.369], [8.683, 5.002, 6.977], [8.999, 0.635, 11.235], [8.956, 2.146, 11.912], [4.894, 10.25, 13.008], [5.403, 3.307, 6.572], [3.148, 7.397, 7.776], [1.824, 9.548, 8.1], [3.17, 6.574, 6.371], [3.683, 3.306, 8.55], [4.172, 9.455, 9.166], [6.534, 8.471, 10.399], [5.864, 1.028, 12.938], [8.896, 7.21, 10.543], [3.527, 3.266, 10.191], [4.366, 7.125, 10.282], [0.199, 6.823, 6.122], [8.494, 9.266, 6.693], [4.538, 7.1, 5.643], [6.724, 8.22, 5.122], [4.257, 2.132, 11.011], [1.792, 4.248, 13.089], [7.877, 6.436, 6.756], [0.592, 8.653, 8.687], [1.975, 3.629, 10.516], [10.077, 9.801, 9.171], [9.05, 0.418, 9.633], [10.427, 7.099, 11.114], [7.154, 8.158, 14.024], [7.638, 0.006, 8.931], [7.384, 7.246, 11.063], [2.145, 10.694, 18.753], [3.407, 5.007, 6.623], [8.854, 4.558, 8.551], [0.292, 5.543, 11.361], [5.357, 8.448, 6.06], [10.803, 10.713, 16.602], [4.016, 9.436, 6.402], [2.903, 10.128, 16.154], [8.147, 7.855, 5.911], [7.968, 3.675, 6.292], [6.979, 1.038, 6.584], [7.304, 10.127, 7.405], [1.316, 9.596, 16.001], [5.174, 5.766, 10.01], [5.944, 9.285, 13.937], [4.506, 4.257, 7.538], [0.11, 7.644, 7.523], [5.345, 5.358, 8.452], [7.275, 7.307, 12.675], [3.329, 9.028, 7.851], [9.567, 7.525, 5.143], [6.842, 2.643, 6.92], [7.958, 3.128, 10.917], [7.336, 4.309, 13.86], [4.492, 9.411, 11.716], [3.405, 0.919, 15.19], [4.451, 4.555, 10.787], [8.692, 3.518, 19.337], [6.664, 5.851, 10.636], [0.979, 4.103, 11.711], [10.447, 8.059, 12.41], [10.154, 7.175, 14.89], [10.815, 4.144, 24.362], [0.651, 2.382, 16.679], [5.138, 5.913, 18.366], [10.813, 10.835, 22.836], [5.563, 9.716, 22.549], [3.539, 8.327, 19.558], [3.901, 9.806, 18.247], [5.562, 6.994, 22.35], [5.564, 4.465, 22.54], [7.311, 4.145, 24.359], [4.834, 1.156, 18.317], [9.063, 9.72, 22.544], [5.376, 1.778, 20.258], [7.313, 5.583, 22.83], [10.816, 6.951, 24.302], [10.811, 1.701, 24.313], [7.273, 5.829, 20.551], [2.062, 9.715, 22.545], [7.699, 8.448, 20.228], [6.011, 3.374, 19.033], [2.062, 8.242, 23.933], [1.925, 5.774, 18.739], [3.587, 4.476, 18.979], [9.064, 4.47, 22.548], [7.27, 2.3, 16.074], [9.332, 8.379, 18.146], [1.987, 3.167, 18.739], [5.493, 2.674, 17.086], [5.571, 1.744, 22.352], [9.063, 6.997, 22.347], [3.81, 9.391, 24.364], [4.634, 8.205, 16.919], [10.772, 10.915, 20.649], [10.863, 2.971, 20.751], [7.415, 4.961, 18.758], [2.063, 2.996, 23.938], [9.28, 7.254, 20.184], [5.562, 8.244, 23.936], [8.917, 5.366, 15.923], [3.969, 3.793, 17.144], [10.815, 5.581, 22.83], [3.814, 6.948, 24.306], [2.068, 6.992, 22.348], [10.811, 9.392, 24.36], [3.813, 10.829, 22.835], [10.704, 9.996, 18.646], [7.312, 6.951, 24.304], [7.313, 9.393, 24.362], [9.064, 1.75, 22.352], [2.026, 1.753, 20.21], [2.065, 4.463, 22.544], [3.832, 11.004, 20.709], [3.814, 4.142, 24.361], [3.814, 5.581, 22.831], [9.062, 8.247, 23.932], [5.565, 2.997, 23.934], [3.816, 1.7, 24.305], [9.148, 1.744, 20.216], [2.059, 1.743, 22.355], [10.441, 1.715, 18.482], [0.511, 8.348, 20.008], [7.313, 10.835, 22.837], [10.729, 4.31, 19.27], [9.323, 5.876, 18.691], [3.767, 3.062, 20.439], [9.064, 2.997, 23.939], [7.25, 1.102, 20.714], [10.836, 5.825, 20.758], [7.318, 1.702, 24.313], [5.854, 9.42, 18.95], [7.298, 9.831, 16.637], [2.122, 7.095, 20.253], [4.527, 5.869, 15.544], [8.139, 3.914, 15.381], [0.829, 9.426, 14.461], [7.257, 0.637, 14.705], [9.67, 2.831, 15.363], [1.266, 8.451, 17.135], [3.091, 5.113, 14.153], [7.058, 7.251, 17.962], [8.635, 10.614, 18.88], [5.565, 6.725, 16.656], [5.747, 3.115, 12.342], [3.788, 5.873, 20.672], [3.524, 10.69, 13.739], [2.255, 2.005, 15.447], [4.916, 1.283, 15.626], [8.55, 9.09, 14.088], [3.374, 6.513, 13.211], [7.61, 9.174, 18.264], [10.356, 2.945, 11.893], [1.992, 5.493, 15.518], [10.806, 6.356, 16.71], [5.623, 7.435, 20.151], [4.401, 3.835, 13.837], [6.826, 7.27, 15.314], [10.757, 4.209, 17.257], [6.73, 4.582, 16.748]]}, "notes_on_the_results": {"known_limit": "Where our DFT code holds a lanthanide's 4f shell in the core, it uses pslibrary's PAW files with an added f projector. That projector was set by agreement with VASP, so a repeat in VASP isn't wholly independent. "}, "run_times": ["melt and quench of 2 cells with the learned potential PET-MAD, 64 runs (170 atoms): 2,266 to 6,085 s each on 4 vCPUs (AMD EPYC, Intel Xeon).", "r²SCAN relaxation in our DFT code, 127 runs (170 atoms): 151 to 2,371 s each on 16 vCPUs (AMD EPYC, Intel Xeon).", "HSE06 single point in our DFT code, 4 runs (170 atoms): 523 to 592 s each on 16 vCPUs (AMD EPYC)."]}